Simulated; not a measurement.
{"formula": "MgGeTeO6", "space_group": "P-31c", "property": "band gap", "method": {"name": "HSE06, without phonons or spin–orbit coupling, but for the values that name the coupling", "program": "dft"}, "notes": ["HSE06's band edges were sought on its k-mesh, at points where the ground state's bands lie at or near their edges, and where its own levels pointed to a narrower gap. So a place that symmetry doesn't fix is usually taken from those bands, and is only rough.", "The change that spin–orbit coupling makes to the gap is from HSE06 made self-consistent with it.", "Coordinates of k are in the reciprocal axes of the conventional cell."], "values": {"band_gap_eV": 4.73, "gap_type": "indirect", "valence_top_at": "near k = (0.25, 0, 0)", "conduction_bottom_at": "Γ", "least_direct_gap_eV": 4.83, "least_direct_gap_at": "Γ", "band_gap_with_spin_orbit_eV": 4.73, "least_direct_gap_with_spin_orbit_eV": 4.83}, "structure": {"cell": {"a": 4.969, "c": 9.096}, "sites": [["Mg", "2b", 0, 0, 0], ["Ge", "2c", "1/3", "2/3", 0.25], ["Te", "2d", "2/3", "1/3", 0.25], ["O", "12i", 0.0045, 0.359, 0.1354]], "relaxed_in": "r²SCAN", "starting_structure": "a calculated one from the Alexandria database"}, "ground_state": {"method": "r²SCAN", "program": "dft", "energy_above_hull_meV_per_atom": 0, "band_gap_eV": 3.54, "band_gap_with_spin_orbit_eV": 3.55, "magnetic_order": "none"}, "notes_on_the_results": {"on_the_method": {"known_error": "In our tests on crystals other than halides to which it gave 4 to 6 eV, HSE06 missed 14 measured band gaps by 0.4 eV on average, nearly always too narrow, and 28 edges of absorption by as much, either way."}}, "run_times": {"this_property": ["HSE06 single point with band energies, 2 runs (18 atoms, 32 k-points): 15 s (bands at 1 k-point) and 19 s (bands at 3 k-points) on 16 vCPUs.", "HSE06+SOC single point with band energies (18 atoms, 32 k-points, bands at 1 k-point): 1.9 min on 16 vCPUs (AMD EPYC).", "Together these used 39 vCPU-minutes."]}}